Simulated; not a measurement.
{"formula": "Ti5In2Sb", "space_group": "I4/mmm", "property": "electric field gradients and quadrupole couplings", "method": {"name": "r²SCAN", "program": "dft", "known_error": "In our tests on 74 crystals, 83 quadrupole couplings of various elements lay typically 10% from the measured ones, and within 25% four times in five, though small ones can be far off."}, "notes": ["The gradients are for atoms at rest. Vzz is the tensor's principal value of largest size. A coupling is the size of eQVzz/h, for the isotope's tabulated quadrupole moment Q (Stone, IAEA, INDC(NDS)-0833, 2021). A site's number counts its element's sites in the structure's order.", "Spin–orbit coupling is left out, which can move the gradients at and beside In and Sb. In our tests it moved some heavy elements' by next to nothing, and Bi's in Bi₂Se₃ by over half."], "caution": "Some of these results are doubtful; see the notes after them.", "values": {"sites": {"Ti1": {"Vzz_1e21_V_per_m2": -8.83, "asymmetry": 0.0, "isotope": "49Ti", "quadrupole_coupling_size_MHz": 52.7, "highest_NQR_line_MHz": 11.3}, "Ti2": {"Vzz_1e21_V_per_m2": -4.95, "asymmetry": 0.4, "isotope": "49Ti", "quadrupole_coupling_size_MHz": 29.6, "highest_NQR_line_MHz": 6.23}, "In": {"Vzz_1e21_V_per_m2": -10.7, "asymmetry": 0.0, "isotope": "115In", "quadrupole_coupling_size_MHz": 201, "highest_NQR_line_MHz": 33.4}, "Sb": {"Vzz_1e21_V_per_m2": -1.08, "asymmetry": 0.0, "Vzz_axis": "along c", "isotope": "121Sb", "quadrupole_coupling_size_MHz": 14.1, "highest_NQR_line_MHz": 4.24}}}, "structure": {"cell": {"a": 4.168, "c": 16.857}, "sites": [["Ti", "2a", 0, 0, 0], ["Ti", "8g", 0, 0.5, 0.1199], ["In", "4e", 0, 0, 0.2486], ["Sb", "2b", 0, 0, 0.5]], "relaxed_in": "r²SCAN", "starting_structure": "a calculated one from the Alexandria database"}, "ground_state": {"method": "r²SCAN", "program": "dft", "energy_above_hull_meV_per_atom": 12, "magnetic_order": "none"}, "notes_on_the_results": {"notes": ["By Löwdin's projections, Sb's p orbital along the axis of Vzz holds 1.28 electrons, and the two across it 1.28 each on average. These counts move charge from anions to cations, so they compare only between sites with like neighbours, and to about 0.03 electron. In our tests an imbalance of under 0.2 electron followed the gradient poorly.", "At Ti1, Ti2 and In, a coarser mesh of k-points may change the gradient by up to a quarter, or by 0.04 × 10²¹ V/m² where it is small."]}, "run_times": {"this_property": ["r²SCAN single point with electric field gradients (8 atoms, 2,700 k-points): 12 s on 16 vCPUs (AMD EPYC).", "r²SCAN single point with electric field gradients (8 atoms, 1,600 k-points): 19 s on 4 vCPUs (AMD EPYC).", "r²SCAN single point (8 atoms, 576 k-points): 19 s on 4 vCPUs (AMD EPYC).", "Together these used 5.7 vCPU-minutes."]}}